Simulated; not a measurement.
{"formula": "Ni4Ir3Zn", "space_group": "C2/m", "property": "Bader charges", "method": {"name": "r²SCAN, with Bader's analysis of the density", "program": "our DFT code", "known_error": "In our tests on over 100 crystals, our DFT code's and VASP's mean charges of an element differed by 0.01 e in the median, and by about 0.3 e at most, in perchlorates, where our DFT code's match a calculation with all the electrons."}, "notes": ["A Bader charge is not an oxidation state: in a salt it's usually smaller, and in an alloy it also counts how the atoms share the space.", "Our own script averages the atoms' charges, and gives any maximum of the density on a bond between two like atoms of a non-metal or metalloid to those atoms.", "Electrons between the atoms, as in an electride, count as an atom's unless the density has a maximum there.", "The values leave out spin–orbit coupling.", "The remaining notes are on the crystal's structure and ground state.", "r²SCAN can give a metal moments that are too large, or that the real one lacks, and can choose the wrong order."], "caution": "The crystal's structure or ground state is in some doubt; see the notes after the results.", "values": {"mean_charges_e": {"Ni": 0.17, "Ir": -0.41, "Zn": 0.57}, "mean_basin_volumes_Å3": {"Ni": 10.6, "Ir": 15.8, "Zn": 9.9}}, "structure": {"cell": {"a": 17.033, "b": 2.656, "c": 4.413, "beta": 94.62}, "sites": [["Ni", "4i", 0.1296, 0, 0.3802], ["Ni", "4i", 0.2511, 0, 0.7442], ["Ir", "2a", 0, 0, 0], ["Ir", "4i", 0.3699, 0, 0.1198], ["Zn", "2d", 0, 0.5, 0.5]], "relaxed_in": "r²SCAN", "starting_structure": "a calculated one from the Alexandria database"}, "ground_state": {"method": "r²SCAN", "program": "our DFT code", "energy_above_hull_meV_per_atom": 49, "magnetic_order": "ferromagnetic", "kind_of_order_is_decided_in_this_method": false}, "notes_on_the_results": {"notes": ["The remaining notes are on the crystal's structure and ground state.", "The magnetic order is undecided, since the lowest states are too close to rank with confidence."]}, "run_times": {"this_property": ["Our DFT code, r²SCAN single point with Bader charges (8 atoms, 960 k-points, spin-polarised): 1.9 min on 16 vCPUs (Intel Xeon)."]}}